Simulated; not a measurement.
{"molecule": "HfCl3(OCH2CF3)", "what": "How trichloro(2,2,2-trifluoroethoxo)hafnium ionises, takes up an electron and breaks into ions, in the gas", "formula": "C2H2Cl3F3HfO", "ligands": {"OCH2CF3": "2,2,2-trifluoroethoxo"}, "about": "Each species is calculated as one molecule in vacuum, in its lowest form found. Molecules are chosen to fill series, and some have never been made.", "series": ["The ions of MCl3(OCH2CF3), in the gas", "The ions of HfCl3X, in the gas", "Ions by the loss of Cl from MCl3(OCH2CF3), in the gas", "Ions by the loss of Cl from HfCl3X, in the gas", "Ions by the loss of OCH2CF3 from MCl3(OCH2CF3), in the gas", "Ions by the loss of X from HfCl3X, in the gas"], "method": {"program": "PySCF 2.15.1, with density fitting. Our own code converges most of its orbitals, by direct minimisation, moves the atoms, and does some of its sums in a faster order.", "structures": "Relaxed in ωB97X-D3(BJ) and def2-TZVP (def2-SVP on C and H past 12 atoms), with core potentials beyond Kr, and with diffuse s and p functions for an anion. Differences of its forces gave the harmonic vibrations. Hirshfeld's charges and spins rest on spherical, spin-restricted Hartree–Fock atoms in their ground configurations, with fractional fillings.", "search": "A neutral's shapes, conformers and spins were searched with the learned potential OrbMol-v2, and then with DFT. Each ion was relaxed in its likely spins, first in def2-SVP, from the neutral's structure, from forms that the potential proposed and, with up to 8 atoms, from stretched and bent ones. It's the lowest form that any start reached, even if its bonds changed. Other isomers weren't searched for, and may lie lower.", "energies": "Differences of single points on those structures, with all electrons and scalar relativity (X2C), in x2c-TZVPPall with diffuse s, p and d functions (on H, x2c-TZVPall with a diffuse s). Each electronic state is the lowest found in ωB97X-D3(BJ), and the other methods start from it. Open shells are unrestricted, and so is a singlet where that was found to lower it. The main method is ωB97M-V, whose VV10 term is added after convergence, and B2GP-PLYP is a double hybrid. Each species has the spin that is lowest in ωB97M-V, unless all three other functionals put another lower. PBE0, and r²SCAN more so, tend to spread a hole or an extra electron too widely, which makes such ions too stable. An anion counts only if it holds its electron, in ωB97M-V and at its own structure, since the energy of one that doesn't depends on the basis.", "shared_terms": "Every method's value includes the same spin–orbit shift, from two-component X2C with Boettger's screening, in a split-valence basis, with 30% exact and 70% non-collinear Slater exchange, whose spin part is scaled where a transition metal's spin would otherwise change. In tests that scaling itself lowered a state by up to 0.14 eV (2% of an ionisation energy), and which states had it isn't recorded. The shift can also miss much of a degenerate level's lowering, which matters most in small radicals of heavy metals. Adiabatic values and thresholds are for 0 K, with the same unscaled zero-point energies. Vertical ones have none. An affinity is positive where the anion lies below the neutral.", "neutrals_whose_search_was_refined_in_PBE0-D3(BJ)_in_dft": ["HfCl3(OCH2CF3)", "HfCl3", "OCH2CF3"]}, "checks_against_measurements": ["On 24 measured vertical ionisation energies of transition metals' compounds (d⁰ and d¹⁰ halides and oxides, metallocenes and two carbonyls), ωB97M-V is off by a mean of 0.22 eV (2.3%), which passes the limit of 5% that was set beforehand, as do its trends. It had no case like this one, so this counts as unchecked.", "On 23 measured adiabatic ionisation energies of transition metals' compounds (small oxides, carbonyls, Cp compounds and three monofluorides), ωB97M-V is off by a mean of 0.22 eV (2.9%), which passes the limit of 5% that was set beforehand, as do its trends. It had no case like this one, so this counts as unchecked.", "On 36 measured adiabatic electron affinities of transition metals' compounds (mostly oxides and carbonyls, with only two halides), ωB97M-V is off by a mean of 0.20 eV (9.8%), which passes the limit of 12% that was set beforehand, as do its trends. It had no case like this one, so this counts as unchecked.", "On 14 measured vertical detachment energies (two thirds of them of metal halides' closed-shell anions), ωB97M-V is off by a mean of 0.13 eV (2.7%), but that is too few to judge. It gave no value for 1 more. Its mean signed error is -2.0%, and its largest is 0.22 eV. Its differences between related molecules are 17% off, and 5 of the 5 that are clearly not zero have the right sign. The other methods' mean errors are PBE0-D3(BJ) 11.1% on 14, r²SCAN-D4 15.0% on 14, B2GP-PLYP-D3(BJ) 5.4% on 14, CCSD(T) 1.2% on 14.", "On 16 measured thresholds of dissociative ionisation (of halomethanes, three hydrides and three carbonyls), ωB97M-V is off by a mean of 0.25 eV (2.1%), which passes the limit of 3% that was set beforehand, as do its trends. It had no case like this one, so this counts as unchecked.", "Vertical affinities and the other thresholds have no check of their own."], "check_of_the_search": "120 of these molecules, of up to 25 atoms, were drawn at random and calculated again from other starts, with twice the search. Of 63 main-group ones, 59 kept their ionisation energies and adiabatic affinity within 0.05 eV (about 0.5% of an ionisation energy), and in 1 a value changed by over 0.2 eV or only one search found the ion. Of 57 with a transition metal, 54 kept their ionisation energies and adiabatic affinity within 0.05 eV (about 0.5% of an ionisation energy), and in none a value changed by over 0.2 eV or only one search found the ion.", "check_in_a_second_code": "Psi4 1.11 repeated ωB97M-V's single points for 56 small molecules drawn at random, from its own first guess and with no search for the electronic state. Of 99 adiabatic ionisation energies and affinities, 88 agree within 0.02 eV (about 0.2% of an ionisation energy, or 1% of an affinity), and 9 differ by over 0.1 eV. In 8 of those Psi4's total energies are the higher, as they would be if it stopped in a higher state. The median difference is 0.3 meV. ", "ionisation": {"vertical_ionisation_energy": {"eV": {"ωB97M-V": 11.67, "PBE0-D3(BJ)": 11.12, "r²SCAN-D4": 10.73, "B2GP-PLYP-D3(BJ)": 11.82}, "agreement": "They agree on its sign, and span 1.09 eV (9% of ωB97M-V's).", "of_which_eV": {"spin–orbit": -0.02}}, "adiabatic_ionisation_energy": {"the_ion_is": "rearranged", "eV": {"ωB97M-V": 10.67, "PBE0-D3(BJ)": 10.56, "r²SCAN-D4": 10.42, "B2GP-PLYP-D3(BJ)": 10.68}, "agreement": "They agree on its sign, and span 0.26 eV (2% of ωB97M-V's).", "of_which_eV": {"zero-point": 0.0, "spin–orbit": 0.01}}, "the_ion's_relaxation_from_the_neutral's_structure_in_ωB97M-V_eV": -1.02, "the_orbital_that_is_emptied_in_ωB97M-V": {"percent_on": {"Cl 3p": 49, "O 2p": 39, "H 1s": 7}, "rms_radius_Å": 2.4, "without_that_electron_it_is_a": "doublet"}, "notes": ["HfCl3(OCH2CF3)⁺ has 1 new Hf–F contact at a bonding distance (2.23 Å).", "A spectrum is unlikely to show the adiabatic value, since that form is so unlike the neutral, and a barrier may lie between them.", "In the search's def2-SVP, the lowest form with the neutral's bonds is a doublet 0.4 eV higher, which may not be a minimum."]}, "attachment": {"vertical_electron_affinity": {"eV": {"ωB97M-V": 0.1, "PBE0-D3(BJ)": 0.19, "r²SCAN-D4": 0.21, "B2GP-PLYP-D3(BJ)": -0.09}, "agreement": "They disagree on its sign, and span 0.30 eV (300% of ωB97M-V's).", "of_which_eV": {"spin–orbit": 0.09}}, "adiabatic_electron_affinity": {"eV": {"ωB97M-V": 0.95, "PBE0-D3(BJ)": 0.91, "r²SCAN-D4": 0.93, "B2GP-PLYP-D3(BJ)": 0.87}, "agreement": "They agree on its sign, and span 0.08 eV (8% of ωB97M-V's).", "of_which_eV": {"zero-point": 0.03, "spin–orbit": -0.03}}, "anion's_vertical_detachment_energy": {"eV": {"ωB97M-V": 2.47, "PBE0-D3(BJ)": 2.46, "r²SCAN-D4": 2.49, "B2GP-PLYP-D3(BJ)": 2.39}, "agreement": "They agree on its sign, and span 0.10 eV (4% of ωB97M-V's).", "of_which_eV": {"spin–orbit": 0.01}}, "the_ion's_relaxation_from_the_neutral's_structure_in_ωB97M-V_eV": -0.94, "the_extra_electron's_orbital_in_the_relaxed_anion_in_ωB97M-V": {"percent_on": {"Hf 5d": 60, "Hf 6s": 25, "Cl 3p": 6, "beyond the free atoms' filled and partly filled shells": 8}, "rms_radius_Å": 1.7, "without_that_electron_it_is_a": "singlet"}}, "breaking": {"a_threshold_is": "The least energy that an electron has to bring, for two parts at rest in their lowest forms. An ion can appear later than that, since no barrier or rate of breaking is calculated, and attachment happens only at the molecule's resonances, which aren't calculated either. A negative threshold means that the step gives out energy. To break a bond into neutrals or an ion pair, an electron usually has to excite the molecule first, which can take several eV more than the energy given. Only the breaks that are listed were calculated, and another, such as one within a ligand or the loss of H2 or HX, may need less.", "breaks": [{"parts": [{"species": "HfCl2(OCH2CF3)", "name": "dichloro(2,2,2-trifluoroethoxo)hafnium", "spins": {"HfCl2(OCH2CF3)": "doublet", "HfCl2(OCH2CF3)⁺": "singlet", "HfCl2(OCH2CF3)⁻": "singlet"}, "in_ωB97M-V_eV": {"adiabatic ionisation energy, to HfCl2(OCH2CF3)⁺ (rearranged)": 6.64, "adiabatic electron affinity": 1.21}, "notes": ["HfCl2(OCH2CF3)⁺ has 1 new Hf–F contact at a bonding distance (2.12 Å)."]}, {"species": "Cl", "name": "chlorine atom", "spins": {"Cl": "doublet", "Cl⁺": "triplet", "Cl⁻": "singlet"}, "in_ωB97M-V_eV": {"adiabatic ionisation energy": 12.99, "adiabatic electron affinity": 3.59}}], "thresholds": [{"bond dissociation energy at 0 K": "HfCl3(OCH2CF3) → HfCl2(OCH2CF3) + Cl", "eV": {"ωB97M-V": 5.28, "PBE0-D3(BJ)": 5.22, "r²SCAN-D4": 5.27, "B2GP-PLYP-D3(BJ)": 5.3}, "agreement": "They agree on its sign, and span 0.08 eV (2% of ωB97M-V's).", "of_which_eV": {"zero-point": -0.04, "spin–orbit": -0.02}}, {"dissociative ionisation": "e⁻ + HfCl3(OCH2CF3) → HfCl2(OCH2CF3)⁺ (rearranged) + Cl + 2 e⁻", "eV": {"ωB97M-V": 11.93, "PBE0-D3(BJ)": 11.94, "r²SCAN-D4": 11.9, "B2GP-PLYP-D3(BJ)": 11.97}, "agreement": "They agree on its sign, and span 0.07 eV (1% of ωB97M-V's).", "of_which_eV": {"zero-point": -0.05, "spin–orbit": -0.03}, "dissociation_energy_of_HfCl3(OCH2CF3)⁺_into_these_in_ωB97M-V_eV": 1.25}, {"dissociative ionisation": "e⁻ + HfCl3(OCH2CF3) → HfCl2(OCH2CF3) + Cl⁺ + 2 e⁻", "eV": {"ωB97M-V": 18.27, "PBE0-D3(BJ)": 18.19, "r²SCAN-D4": 18.3, "B2GP-PLYP-D3(BJ)": 18.19}, "agreement": "They agree on its sign, and span 0.11 eV (1% of ωB97M-V's).", "of_which_eV": {"zero-point": -0.04, "spin–orbit": 0.01}, "dissociation_energy_of_HfCl3(OCH2CF3)⁺_into_these_in_ωB97M-V_eV": 7.59}, {"dissociative attachment": "e⁻ + HfCl3(OCH2CF3) → HfCl2(OCH2CF3)⁻ + Cl", "eV": {"ωB97M-V": 4.07, "PBE0-D3(BJ)": 4.14, "r²SCAN-D4": 4.28, "B2GP-PLYP-D3(BJ)": 4.1}, "agreement": "They agree on its sign, and span 0.21 eV (5% of ωB97M-V's).", "of_which_eV": {"zero-point": -0.08, "spin–orbit": -0.02}, "dissociation_energy_of_HfCl3(OCH2CF3)⁻_into_these_in_ωB97M-V_eV": 5.02}, {"dissociative attachment": "e⁻ + HfCl3(OCH2CF3) → HfCl2(OCH2CF3) + Cl⁻", "eV": {"ωB97M-V": 1.7, "PBE0-D3(BJ)": 1.7, "r²SCAN-D4": 1.7, "B2GP-PLYP-D3(BJ)": 1.79}, "agreement": "They agree on its sign, and span 0.09 eV (5% of ωB97M-V's).", "of_which_eV": {"zero-point": -0.04, "spin–orbit": 0.02}, "dissociation_energy_of_HfCl3(OCH2CF3)⁻_into_these_in_ωB97M-V_eV": 2.65}, {"ion pair": "e⁻ + HfCl3(OCH2CF3) → HfCl2(OCH2CF3)⁺ (rearranged) + Cl⁻ + e⁻", "eV": {"ωB97M-V": 8.34, "PBE0-D3(BJ)": 8.42, "r²SCAN-D4": 8.33, "B2GP-PLYP-D3(BJ)": 8.46}, "agreement": "They agree on its sign, and span 0.13 eV (2% of ωB97M-V's).", "of_which_eV": {"zero-point": -0.05, "spin–orbit": 0.01}}]}, {"parts": [{"species": "HfCl3", "name": "hafnium trichloride", "spins": {"HfCl3": "doublet", "HfCl3⁺": "singlet", "HfCl3⁻": "singlet"}, "in_ωB97M-V_eV": {"adiabatic ionisation energy": 7.78, "adiabatic electron affinity": 1.34}}, {"species": "OCH2CF3", "name": "2,2,2-trifluoroethoxyl radical", "spins": {"OCH2CF3": "doublet", "OCH2CF3⁺": "singlet", "OCH2CF3⁻": "singlet"}, "in_ωB97M-V_eV": {"adiabatic ionisation energy, to OCH2CF3⁺ (rearranged)": 7.79, "adiabatic electron affinity": 2.45}, "notes": ["OCH2CF3⁺ has 1 stretched or broken C–C bond (2.43 Å) and 1 new O–C contact at a bonding distance (1.54 Å).", "In the search's def2-SVP, the lowest form with the neutral's bonds is a triplet 3.2 eV higher, which may not be a minimum."]}], "thresholds": [{"bond dissociation energy at 0 K": "HfCl3(OCH2CF3) → HfCl3 + OCH2CF3", "eV": {"ωB97M-V": 5.37, "PBE0-D3(BJ)": 5.2, "r²SCAN-D4": 5.2, "B2GP-PLYP-D3(BJ)": 5.5}, "agreement": "They agree on its sign, and span 0.30 eV (6% of ωB97M-V's).", "of_which_eV": {"zero-point": -0.13, "spin–orbit": 0.05}}, {"dissociative ionisation": "e⁻ + HfCl3(OCH2CF3) → HfCl3⁺ + OCH2CF3 + 2 e⁻", "eV": {"ωB97M-V": 13.15, "PBE0-D3(BJ)": 12.95, "r²SCAN-D4": 12.98, "B2GP-PLYP-D3(BJ)": 13.25}, "agreement": "They agree on its sign, and span 0.30 eV (2% of ωB97M-V's).", "of_which_eV": {"zero-point": -0.11, "spin–orbit": 0.04}, "dissociation_energy_of_HfCl3(OCH2CF3)⁺_into_these_in_ωB97M-V_eV": 2.47}, {"dissociative ionisation": "e⁻ + HfCl3(OCH2CF3) → HfCl3 + OCH2CF3⁺ (rearranged) + 2 e⁻", "eV": {"ωB97M-V": 13.16, "PBE0-D3(BJ)": 13.15, "r²SCAN-D4": 13.15, "B2GP-PLYP-D3(BJ)": 13.29}, "agreement": "They agree on its sign, and span 0.14 eV (1% of ωB97M-V's).", "of_which_eV": {"zero-point": -0.06, "spin–orbit": 0.05}, "dissociation_energy_of_HfCl3(OCH2CF3)⁺_into_these_in_ωB97M-V_eV": 2.49}, {"dissociative attachment": "e⁻ + HfCl3(OCH2CF3) → HfCl3⁻ + OCH2CF3", "eV": {"ωB97M-V": 4.03, "PBE0-D3(BJ)": 4.0, "r²SCAN-D4": 4.1, "B2GP-PLYP-D3(BJ)": 4.17}, "agreement": "They agree on its sign, and span 0.17 eV (4% of ωB97M-V's).", "of_which_eV": {"zero-point": -0.14, "spin–orbit": 0.04}, "dissociation_energy_of_HfCl3(OCH2CF3)⁻_into_these_in_ωB97M-V_eV": 4.98}, {"dissociative attachment": "e⁻ + HfCl3(OCH2CF3) → HfCl3 + OCH2CF3⁻", "eV": {"ωB97M-V": 2.92, "PBE0-D3(BJ)": 2.86, "r²SCAN-D4": 2.84, "B2GP-PLYP-D3(BJ)": 3.01}, "agreement": "They agree on its sign, and span 0.17 eV (6% of ωB97M-V's).", "of_which_eV": {"zero-point": -0.14, "spin–orbit": 0.05}, "dissociation_energy_of_HfCl3(OCH2CF3)⁻_into_these_in_ωB97M-V_eV": 3.87}, {"ion pair": "e⁻ + HfCl3(OCH2CF3) → HfCl3⁺ + OCH2CF3⁻ + e⁻", "eV": {"ωB97M-V": 10.69, "PBE0-D3(BJ)": 10.61, "r²SCAN-D4": 10.62, "B2GP-PLYP-D3(BJ)": 10.76}, "agreement": "They agree on its sign, and span 0.15 eV (1% of ωB97M-V's).", "of_which_eV": {"zero-point": -0.13, "spin–orbit": 0.04}}]}], "notes": ["In ωB97M-V the lowest dissociative ionisation here is e⁻ + HfCl3(OCH2CF3) → HfCl2(OCH2CF3)⁺ (rearranged) + Cl + 2 e⁻, at 11.93 eV. It's the lowest in the other methods too.", "Of the thresholds given, the lowest whose ion keeps its own bonds is e⁻ + HfCl3(OCH2CF3) → HfCl3⁺ + OCH2CF3 + 2 e⁻, at 13.15 eV.", "In ωB97M-V the lowest dissociative attachment here is e⁻ + HfCl3(OCH2CF3) → HfCl2(OCH2CF3) + Cl⁻, at 1.70 eV. It's the lowest in the other methods too."]}, "structures": [{"species": "HfCl3(OCH2CF3)", "spin": "singlet", "in_ωB97X-D3(BJ)": {"parts": [{"part": "Hf", "count": 1, "Hirshfeld_charge_e": 0.72}, {"part": "Cl", "count": 3, "distances_Å": {"Hf–Cl": 2.333}, "Hirshfeld_charge_e": -0.19}, {"part": "OCH2CF3", "count": 1, "distances_Å": {"Hf–O": 1.893}, "Hirshfeld_charge_e": -0.16}], "angles_degrees": {"Cl–Hf–Cl": [110], "Cl–Hf–O": [108, 109]}, "zero_point_energy_eV": 1.398, "atoms_Å": "Hf 0.000 0.000 0.000; Cl 0.255 1.147 2.016; Cl 1.703 -1.565 -0.257; Cl -2.080 -1.055 -0.065; F 1.331 0.264 -3.720; C 1.547 1.512 -3.277; F 2.644 1.484 -2.505; F 1.807 2.291 -4.340; C 0.344 2.054 -2.519; O 0.078 1.256 -1.414; H -0.510 2.064 -3.202; H 0.574 3.077 -2.208"}}, {"species": "HfCl3(OCH2CF3)⁺", "spin": "doublet", "⟨S²⟩_in_ωB97M-V": 0.76, "starts_relaxed": {"by the learned potential": 24, "by DFT": 3}, "in_ωB97X-D3(BJ)": {"parts": [{"part": "Hf", "count": 1, "Hirshfeld_charge_e": 0.79, "Hirshfeld_spin": 0.0}, {"part": "Cl", "count": 1, "distances_Å": {"Hf–Cl": 2.286}, "Hirshfeld_charge_e": -0.09, "Hirshfeld_spin": 0.0}, {"part": "Cl", "count": 1, "distances_Å": {"Hf–Cl": 2.45}, "Hirshfeld_charge_e": 0.07, "Hirshfeld_spin": 0.51}, {"part": "Cl", "count": 1, "distances_Å": {"Hf–Cl": 2.423}, "Hirshfeld_charge_e": 0.08, "Hirshfeld_spin": 0.49}, {"part": "OCH2CF3", "count": 1, "distances_Å": {"Hf–O": 1.908}, "Hirshfeld_charge_e": 0.15, "Hirshfeld_spin": 0.0}], "angles_degrees": {"Cl–Hf–Cl": [65, 110, 122], "Cl–Hf–O": [108, 113, 124]}, "zero_point_energy_eV": 1.393, "atoms_Å": "Hf 0.000 0.000 0.000; Cl -0.505 1.927 1.120; Cl 0.691 -2.036 1.174; Cl -1.760 -1.637 0.309; F 2.906 -0.927 -1.900; C 2.579 0.334 -1.753; F 2.170 0.414 -0.325; F 3.619 1.104 -1.853; C 1.348 0.770 -2.544; O 0.221 0.261 -1.877; H 1.426 0.359 -3.553; H 1.323 1.861 -2.588"}}, {"species": "HfCl3(OCH2CF3)⁻", "spin": "doublet", "⟨S²⟩_in_ωB97M-V": 0.75, "starts_relaxed": {"by the learned potential": 24, "by DFT": 3}, "in_ωB97X-D3(BJ)": {"parts": [{"part": "Hf", "count": 1, "Hirshfeld_charge_e": 0.41, "Hirshfeld_spin": 0.87}, {"part": "Cl", "count": 1, "distances_Å": {"Hf–Cl": 2.424}, "Hirshfeld_charge_e": -0.34, "Hirshfeld_spin": 0.03}, {"part": "Cl", "count": 2, "distances_Å": {"Hf–Cl": 2.436}, "Hirshfeld_charge_e": -0.35, "Hirshfeld_spin": 0.03}, {"part": "OCH2CF3", "count": 1, "distances_Å": {"Hf–O": 1.985}, "Hirshfeld_charge_e": -0.38, "Hirshfeld_spin": 0.03}], "angles_degrees": {"Cl–Hf–Cl": [93, 97, 150], "Cl–Hf–O": [89, 96, 149]}, "zero_point_energy_eV": 1.363, "atoms_Å": "Hf 0.000 0.000 0.000; Cl 0.439 1.222 2.046; Cl 0.702 -2.188 0.809; Cl -1.589 -0.943 -1.600; F 2.057 0.798 -3.347; C 1.446 1.993 -3.281; F 2.325 2.857 -2.739; F 1.237 2.403 -4.560; C 0.127 1.942 -2.526; O 0.294 1.530 -1.230; H -0.532 1.270 -3.093; H -0.289 2.958 -2.575"}}], "run_times": ["ωB97X-D3(BJ) relaxations of a neutral species, with its vibrations, and its single points in four functionals and with spin–orbit coupling, and its ions at that structure, its Hartree–Fock orbitals and its dipole in small fields, in PySCF (12 atoms): 2,689 s on 16 vCPUs (AMD EPYC).", "search over the ions' shapes, conformers and spins, with the learned potential OrbMol-v2, 4 runs (4 to 12 atoms): 16 to 73 s each on 4 vCPUs (AMD EPYC).", "ωB97X-D3(BJ) relaxations of a cation, with its vibrations, and its single points in four functionals and with spin–orbit coupling, in PySCF (12 atoms): 2,622 s on 16 vCPUs (Intel Xeon).", "ωB97X-D3(BJ) relaxations of an anion, with its vibrations, and its single points in four functionals and with spin–orbit coupling, in PySCF (12 atoms): 2,089 s on 16 vCPUs (AMD EPYC).", "search over shapes, conformers and spins, with the learned potential OrbMol-v2 (11 atoms): 27 s on 4 vCPUs (Intel Xeon).", "ωB97X-D3(BJ) relaxations of a neutral species, with its vibrations, and its single points in four functionals and with spin–orbit coupling, and its ions at that structure, its Hartree–Fock orbitals and its dipole in small fields, in PySCF (11 atoms): 1,966 s on 8 vCPUs (Intel Xeon).", "ωB97X-D3(BJ) relaxations of a cation, with its vibrations, and its single points in four functionals and with spin–orbit coupling, in PySCF (11 atoms): 1,570 s on 8 vCPUs (AMD EPYC).", "ωB97X-D3(BJ) relaxations of an anion, with its vibrations, and its single points in four functionals and with spin–orbit coupling, in PySCF (11 atoms): 2,256 s on 8 vCPUs (Intel Xeon).", "ωB97X-D3(BJ) relaxations of a neutral species, with its vibrations, and its single points in four functionals and with spin–orbit coupling, and its ions at that structure, its Hartree–Fock orbitals and its dipole in small fields, in PySCF, 3 runs (1 to 8 atoms): 20 to 949 s each on 4 vCPUs (AMD EPYC).", "ωB97X-D3(BJ) relaxations of a cation, with its vibrations, and its single points in four functionals and with spin–orbit coupling, in PySCF, 3 runs (1 to 8 atoms): 14 to 847 s each on 4 vCPUs (AMD EPYC).", "ωB97X-D3(BJ) relaxations of an anion, with its vibrations, and its single points in four functionals and with spin–orbit coupling, in PySCF, 3 runs (1 to 8 atoms): 13 to 726 s each on 4 vCPUs (AMD EPYC)."]}